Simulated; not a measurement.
{"formula": "Hf2Co2Ag", "space_group": "P4/mbm", "property": "electric field gradients and quadrupole couplings", "method": {"name": "r²SCAN", "program": "dft", "known_error": "In our tests on 74 crystals, none a known magnet or with a U, 83 quadrupole couplings lay typically 10% from the measured ones, but small ones can be far off, and in four salts with nearly degenerate d orbitals Fe's Mössbauer splittings were mostly 1.6 to 3 times too large."}, "notes": ["The gradients are for atoms at rest. Vzz is the tensor's principal value of largest size. A coupling is the size of eQVzz/h, for the isotope's tabulated quadrupole moment Q (Stone, IAEA, INDC(NDS)-0833, 2021).", "Spin–orbit coupling is left out, which can move the gradients at and beside Hf. In our tests it moved some heavy elements' by next to nothing, and Bi's in Bi₂Se₃ by over half.", "The gradients are those of the magnetic state, whose order, uneven filling of the orbitals or slight distortion can give a site a gradient or an asymmetry that the structure's symmetry forbids. Where it makes a site's atoms differ, the largest is given. An NQR line leaves out the hyperfine field of that order, which would split it.", "The remaining notes are on the crystal's structure and ground state.", "r²SCAN puts the magnetic metals Cr, Fe and Co too low in energy beside many of their compounds, so one that has been made can seem unstable, most of all where that element is among its competing phases.", "r²SCAN can give a metal moments that are too large, or that the real one lacks, and can choose the wrong order."], "caution": "Some of these results are doubtful; see the notes after them.", "values": {"sites": {"Hf": {"Vzz_1e21_V_per_m2": 19.4, "asymmetry": 0.34, "isotope": "177Hf", "quadrupole_coupling_size_MHz": 1579, "highest_NQR_line_MHz": 334}, "Co": {"Vzz_1e21_V_per_m2": -3.0, "asymmetry": 0.45, "Vzz_axis": "at right angles to c (towards a neighbouring Co)", "isotope": "59Co", "quadrupole_coupling_size_MHz": 30.5, "highest_NQR_line_MHz": 6.4}, "Ag": {"Vzz_1e21_V_per_m2": 14.6, "asymmetry": 0.0}}}, "structure": {"cell": {"a": 7.088, "c": 3.228}, "sites": [["Hf", "4g", 0.1733, 0.6733, 0], ["Co", "4h", 0.3797, 0.8797, 0.5], ["Ag", "2b", 0, 0, 0.5]], "relaxed_in": "r²SCAN", "starting_structure": "a calculated one from the Alexandria database"}, "ground_state": {"method": "r²SCAN", "program": "dft", "energy_above_hull_meV_per_atom": 159, "magnetic_order": "antiferromagnetic"}, "notes_on_the_results": {"notes": ["By Löwdin's projections, Co's d orbitals hold 7.84 electrons, and dxy + dx²−y² − (dxz + dyz)/2 − dz² is +0.02, with z along the axis of Vzz. These counts move charge from anions to cations, so they compare only between sites with like neighbours, and to about 0.03 electron. A positive imbalance makes Vzz more positive, but uneven p orbitals, which aren't counted, often outweigh it.", "At Hf and Ag, a coarser mesh of k-points may change the gradient by up to a quarter, or by 0.04 × 10²¹ V/m² where it is small."]}, "run_times": {"this_property": ["r²SCAN single point with electric field gradients, 2 runs (10 atoms, spin-polarised): 1.7 min (1,176 k-points) and 2.2 min (2,304 k-points) on 16 vCPUs (AMD EPYC).", "r²SCAN single point (10 atoms, 550 k-points, spin-polarised): 64 s on 16 vCPUs (AMD EPYC).", "Together these used 79 vCPU-minutes."]}}